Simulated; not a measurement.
{"formula": "Rb2GeS3", "space_group": "C2/m", "property": "phonon spectrum", "method": {"name": "harmonic phonons by finite displacements in r²SCAN+rVV10", "program": "The DFT code for the forces and phonopy 4.13 for the interpolation, with our own scripts for the force constants and sums", "known_error": "In our tests of r²SCAN on insulators without moments, the highest optical frequency at Γ, without any longitudinal shift, was typically 1.3% from the measured one (91 crystals) and the entropy at 298 K 1.2% (62), with nine in ten within about 6 and 4%, but one soft polar mode was 30% too low."}, "notes": ["The force constants are from frozen waves at 6 distinct wavevectors, on a superlattice that is at least 13 Å across.", "The LO–TO splitting is from Born charges and ε∞ found by perturbation theory with r²SCAN.", "The optical frequencies at Γ are without the shift of the longitudinal modes.", "The sums over the modes are given whether or not the crystal survives to each temperature, and leave out anharmonicity and thermal expansion.", "An instability between the calculated wavevectors could be missed, as could a weak one to a uniform strain.", "The Debye temperature is that of a Debye spectrum with the same mean frequency, and can lie far from the usual one, which rests on the sound waves.", "The dispersion's lines are in the reciprocal axes of the conventional cell, and run from Γ up to the wave that doubles the primitive cell. A point with * is interpolated, which is least sure for the lowest branches, and can make a real mode imaginary. At ζ = 0 the longitudinal modes have their shift for that direction.", "Wavevectors q are in the reciprocal axes of the conventional cell.", "The remaining notes are on the crystal's structure and ground state.", "The gap in r²SCAN+rVV10 is typically 20 to 30% too narrow, by our tests."], "caution": "The crystal's structure or ground state is in some doubt; see the notes after the results.", "structure": {"cell": {"a": 13.328, "b": 6.864, "c": 9.581, "beta": 124.89}, "sites": [["Rb", "4i", 0.082, 0, 0.3626], ["Rb", "4i", 0.3059, 0, 0.1844], ["Ge", "4i", 0.3804, 0, 0.8144], ["S", "4g", 0, 0.2552, 0], ["S", "4i", 0.2035, 0, 0.7739], ["S", "4i", 0.3873, 0, 0.5949]], "relaxed_in": "r²SCAN+rVV10", "starting_structure": "a measured one from the Crystallography Open Database"}, "values": {"has_imaginary_modes": false, "highest_frequency_cm-1": 466, "optical_frequencies_at_gamma_cm-1": [30, 51, 53, 55, 56, 63, 74, 78, 79, 82, 84, 90, 95, 103, 112, 126, 130, 153, 157, 162, 170, 172, 193, 206, 220, 273, 317, 349, 361, 393, 420, 437, 438], "highest_longitudinal_frequency_at_gamma_cm-1": 466, "frequencies_at_zone_boundary_cm-1": {"q = (0, 0, 1/2)": [20, 29, 30, 32, 48, 51, 51, 61, 65, 73, 77, 84, 86, 86, 87, 90, 91, 109, 131, 132, 153, 162, 165, 168, 170, 202, 207, 222, 273, 339, 349, 361, 409, 421, 439, 444], "q = (1, 0, 0)": [25, 35, 40, 43, 44, 46, 52, 58, 58, 67, 79, 82, 84, 86, 90, 93, 101, 107, 130, 131, 152, 158, 165, 167, 170, 199, 209, 220, 273, 328, 349, 362, 395, 426, 442, 451], "q = (1, 0, 1/2)": [26, 30, 34, 46, 49, 52, 58, 61, 62, 72, 75, 81, 82, 84, 89, 96, 99, 112, 125, 130, 153, 158, 162, 170, 170, 195, 212, 220, 273, 316, 349, 361, 393, 423, 441, 460], "q = (1/2, 1/2, 1/2)": [29, 44, 48, 51, 59, 64, 64, 68, 70, 73, 77, 79, 80, 85, 86, 94, 102, 106, 127, 132, 154, 156, 171, 172, 172, 198, 207, 216, 280, 317, 354, 369, 395, 415, 439, 445], "q = (1/2, 1/2, 0)": [39, 42, 44, 48, 53, 62, 64, 68, 71, 75, 75, 77, 81, 90, 91, 93, 94, 114, 126, 131, 154, 159, 168, 171, 172, 198, 207, 217, 280, 317, 354, 370, 396, 415, 440, 440]}, "dispersion_cm-1": {"(ζ, 0, 0)": {"ζ = 0": [0, 0, 0, 30, 51, 53, 55, 61, 63, 74, 78, 80, 82, 84, 90, 95, 108, 112, 130, 130, 153, 157, 162, 170, 172, 202, 211, 220, 273, 333, 349, 361, 405, 420, 437, 451], "ζ = 1/2*": [14, 28, 37, 40, 47, 47, 54, 54, 61, 73, 77, 81, 84, 86, 89, 93, 97, 114, 127, 131, 153, 161, 163, 169, 169, 201, 210, 219, 273, 332, 349, 361, 399, 424, 440, 451], "ζ = 1": [25, 35, 40, 43, 44, 46, 52, 58, 58, 67, 79, 82, 84, 86, 90, 93, 101, 107, 130, 131, 152, 158, 165, 167, 170, 199, 209, 220, 273, 328, 349, 362, 395, 426, 442, 451]}, "(0, ζ, 0)": {"ζ = 0": [0, 0, 0, 30, 51, 53, 55, 56, 63, 73, 78, 79, 82, 90, 95, 103, 105, 112, 126, 130, 153, 157, 170, 172, 173, 193, 206, 220, 273, 317, 361, 366, 393, 420, 437, 438], "ζ = 1/2*": [26, 35, 45, 53, 55, 62, 64, 70, 72, 74, 75, 79, 80, 81, 91, 96, 104, 110, 128, 130, 155, 156, 170, 170, 175, 197, 207, 216, 280, 316, 354, 371, 393, 417, 439, 440], "ζ = 1": [25, 35, 40, 43, 44, 46, 52, 58, 58, 67, 79, 82, 84, 86, 90, 93, 101, 107, 130, 131, 152, 158, 165, 167, 170, 199, 209, 220, 273, 328, 349, 362, 395, 426, 442, 451]}, "(0, 0, ζ)": {"ζ = 0": [0, 0, 0, 30, 51, 53, 55, 57, 63, 74, 78, 80, 82, 84, 90, 95, 111, 112, 126, 130, 153, 157, 162, 170, 172, 205, 210, 220, 273, 339, 349, 361, 410, 420, 437, 445], "ζ = 1/4*": [12, 19, 31, 38, 45, 51, 51, 54, 64, 72, 76, 83, 84, 85, 90, 93, 102, 111, 128, 131, 153, 160, 164, 169, 171, 204, 208, 221, 273, 339, 349, 361, 409, 421, 438, 444], "ζ = 1/2": [20, 29, 30, 32, 48, 51, 51, 61, 65, 73, 77, 84, 86, 86, 87, 90, 91, 109, 131, 132, 153, 162, 165, 168, 170, 202, 207, 222, 273, 339, 349, 361, 409, 421, 439, 444]}}, "density_of_states": {"bin_width_cm-1": 25, "percent_of_modes": [1, 10, 17, 17, 4, 6, 14, 2, 6, 0, 1, 2, 2, 1, 5, 2, 3, 5, 1]}, "mean_frequency_cm-1": 165, "mean_frequency_by_element_cm-1": {"Rb": 70, "Ge": 208, "S": 215}, "debye_temperature_of_the_mean_frequency_K": 317, "widest_gap_cm-1": 51, "branch_groups": [{"branches": 18, "range_cm-1": [0, 114], "kinetic_energy_percent": {"Rb": 64, "S": 23, "Ge": 13}}, {"branches": 2, "range_cm-1": [125, 134], "kinetic_energy_percent": {"S": 83, "Rb": 12}}, {"branches": 5, "range_cm-1": [152, 175], "kinetic_energy_percent": {"S": 74, "Ge": 22}}, {"branches": 3, "range_cm-1": [193, 222], "kinetic_energy_percent": {"S": 80, "Ge": 18}}, {"branches": 1, "range_cm-1": [273, 280], "kinetic_energy_percent": {"S": 86, "Ge": 14}}, {"branches": 1, "range_cm-1": [315, 341], "kinetic_energy_percent": {"S": 76, "Ge": 24}}, {"branches": 2, "range_cm-1": [349, 372], "kinetic_energy_percent": {"S": 79, "Ge": 21}}, {"branches": 2, "range_cm-1": [393, 426], "kinetic_energy_percent": {"S": 80, "Ge": 20}}, {"branches": 2, "range_cm-1": [437, 466], "kinetic_energy_percent": {"S": 62, "Ge": 37}}], "zero_point_energy_meV_per_atom": 30.8, "vibrational_free_energy_meV_per_atom": {"50 K": 29, "100 K": 23, "200 K": -1, "298 K": -37, "600 K": -187, "1000 K": -445}, "vibrational_entropy_J_per_K_mol_atoms": {"50 K": 7.2, "100 K": 16.6, "200 K": 29.8, "298 K": 38.8, "600 K": 55.5, "1000 K": 68.1}, "isochoric_heat_capacity_J_per_K_mol_atoms": {"50 K": 10.4, "100 K": 16.5, "200 K": 21.4, "298 K": 23.1, "600 K": 24.4, "1000 K": 24.8}, "isochoric_specific_heat_at_298_K_J_per_g_K": 0.408, "mean_on_site_force_constant_N_per_m": {"Rb": 29, "Ge": 268, "S": 117}, "rms_displacement_along_one_axis_at_298_K_Å": {"Rb": 0.171, "Ge": 0.13, "S": 0.161}, "rms_displacement_along_one_axis_at_0_K_Å": {"Rb": 0.057, "Ge": 0.046, "S": 0.063}, "rms_displacement_by_axis_at_298_K_Å": {"Rb": {"a": 0.179, "b": 0.178, "c": 0.163}, "Ge": {"a": 0.139, "b": 0.131, "c": 0.124}, "S": {"a": 0.172, "b": 0.166, "c": 0.152}}}, "ground_state": {"method": "r²SCAN+rVV10", "program": "dft", "energy_above_hull_meV_per_atom": 0, "magnetic_order": "none"}, "notes_on_the_results": {"notes": ["The zone's boundary is listed only where a wave doubles the cell. The softest mode there has 51% of its kinetic energy on Rb, 39% on S and 10% on Ge, and moves the atoms mostly along b. S moves furthest.", "The remaining notes are on the crystal's structure and ground state.", "Learned potentials relaxed some other structures of this formula and put them higher, and DFT didn't calculate them, so one may still be lower."]}, "run_times": {"this_property": ["r²SCAN+rVV10 single point (12 atoms, 48 k-points): 15 s on 4 vCPUs (AMD EPYC).", "r²SCAN+rVV10 single point, 96 runs: from 5 s (12 atoms, 48 k-points) to 19 s (24 atoms, 24 k-points) on 16 vCPUs (AMD EPYC), summing to 19 min.", "r²SCAN DFPT permittivity and Born charges with their ground state (12 atoms, 45 k-points, further k-points of its own for the field's response): 94 s on 4 vCPUs (Intel Xeon Platinum 8488C).", "phonopy, phonon spectrum and thermal properties from given force constants (12 atoms): 10 s on 4 vCPUs (Intel Xeon).", "phonopy, phonon density of states from given force constants (12 atoms): 5 s on 4 vCPUs (Intel Xeon).", "phonopy, phonon dispersion from given force constants (12 atoms): 2 s on 4 vCPUs (Intel Xeon).", "Together these used 5.3 vCPU-hours."]}}